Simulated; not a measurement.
{"formula": "Mg2InPN4", "space_group": "Pmn2_1", "property": "point defect", "of": {"defect": "Mg on In's site"}, "method": {"name": "HSE06 supercell at one k-point, with the atoms held where r²SCAN left them after a search in PBEsol, and corrected for its size", "program": "VASP 6.6.1, with our DFT code for the band gap and the permittivities, and pydefect 0.10.1 for the correction", "known_error": "This sort of defect wasn't checked systematically, but donors' levels deeper than 0.1 eV were 0.3 eV from measured ones on average, and anion vacancies' 0.5 eV; it binds localised holes less deeply than our study in r²SCAN, by up to 2 eV in the widest gaps."}, "notes": ["Charges from +1 to −1 were calculated, in a supercell of 64 atoms whose images lie 10.0 Å apart. There, at one mean-value k-point, away from Γ, VASP relaxed nine defect structures with PBEsol, and then, with r²SCAN, the best at each charge that the defect held. A relaxation stops, often at its first step in the second functional, once it is predicted to gain under 4 meV more in the first or 8 meV in the second, and that gain is counted. One that runs out of steps may have up to 50 meV left. The size correction (after Kumagai and Oba) uses a static permittivity of 7.8 to 9.9 by axis.", "Only the nearest neighbours are listed, so longer bonds may be left out.", "The remaining notes are on the crystal's structure and ground state.", "The gap in r²SCAN is typically 20 to 30% too narrow, by our tests."], "caution": "Some of these results are doubtful; see the notes after them.", "values": {"host_band_gap_eV": 3.22, "stable_charges": [0, -1], "further_charges_may_be_stable": true, "transition_levels": [{"charges": "0/-1", "above_valence_band_eV": 0.48, "below_conduction_band_eV": 2.73}]}, "structure": {"cell": {"a": 6.433, "b": 5.662, "c": 5.23}, "sites": [["Mg", "4b", 0.2472, 0.169, 0], ["In", "2a", 0, 0.3522, 0.4981], ["P", "2a", 0, 0.676, 0.9925], ["N", "2a", 0, 0.3938, 0.0828], ["N", "2a", 0, 0.6898, 0.6775], ["N", "4b", 0.2078, 0.8188, 0.1046]], "relaxed_in": "r²SCAN", "starting_structure": "a calculated one from the Alexandria database"}, "ground_state": {"method": "r²SCAN", "program": "our DFT code", "energy_above_hull_meV_per_atom": 8, "magnetic_order": "none"}, "notes_on_the_results": {"notes": ["VASP then ran HSE06 on two of the defect's structures and on the perfect cell, with the atoms held. Those are the states that were stable in r²SCAN or might become so, and the hybrid hasn't tested any other charge. The valence-band top is the perfect cell's highest level, moved by r²SCAN's step from its k-point to the true top, and the gap of 3.2 eV is HSE06's by our DFT code.", "As the Fermi level rises through the gap, the defect's charge goes from 0 to −1. (0/−1) lies 0.48 eV above the valence-band top and 2.73 eV below the conduction-band bottom. No positive state was found to be stable in the gap (but no starting structure put a second hole into the first one's distortion).", "Counting from the valence-band top, the study from r²SCAN's energies, in the same gap, has (0/−1) at 0.72 eV. That study's energy at a charge of 0 isn't plain r²SCAN's, whose self-interaction tends to spread a carrier. The trapped hole's energy is taken from its orbital, as calculated in the same structure without that carrier.", "At a charge of −1, it has 4 N at 2.06 to 2.15 Å, where In had 4 N at 2.13 to 2.19 Å. At a charge of 0, with one unpaired electron and 46% of the atoms' spin on one N, it has 4 N at 2.13 Å, where In had 4 N at 2.13 to 2.19 Å.", "At a charge of 0 a carrier has a wide orbital, which in so small a cell gains up to 0.17 eV too much by exchange with itself, so it may be bound that much less. With self-interaction taken out, the study in r²SCAN traps a hole 0.72 eV from the valence-band top, at a charge of 0. Methods can differ by half an eV or more on such a carrier, even on one structure.", "HSE06 often makes so wide a gap too narrow, by a few tenths of an eV or, in the widest, by over 2 eV, so levels may lie further from one edge or both than is given, and one just inside the true gap may be missed."]}, "run_times": {"this_property": ["Our DFT code, r²SCAN single point (16 atoms, 48 k-points): 7 s on 4 vCPUs (Intel Xeon 6975P-C).", "Our DFT code, HSE06 single point with band energies (16 atoms, 54 k-points, bands at 2 k-points): 54 s on 16 vCPUs (AMD EPYC).", "Our DFT code, r²SCAN single point with band energies (16 atoms, 108 k-points, bands at 4 k-points): 18 s on 4 vCPUs (AMD EPYC).", "Our DFT code, r²SCAN DFPT Γ-point phonons, permittivity and Born charges with their ground state (16 atoms, 96 k-points, further k-points of its own for the field's response): 52 s on 16 vCPUs (AMD EPYC).", "pydefect, finite-size charge corrections, 13 runs: 2 to 3 s each on 4 vCPUs, summing to 33 s.", "Its runs, timed or not, include those on the perfect crystal, and the semilocal search for the defect's structures."]}}